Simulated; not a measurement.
{"formula": "Ta4Cr9", "space_group": "R-3m", "property": "magnetic ground state among collinear orders", "method": {"name": "r²SCAN", "program": "dft", "known_error": "On metals of V to Ni other than oxides and halides in our tests, it told rightly whether a magnet has a net moment or is an antiferromagnet in 82 of 96, made strong magnets' net moments 14% too large on average, and gave moments to 13 of 22 that have no magnetic order. Its competing phases and elements may have used any of our builds. Put on one zero, their energies agreed within 0.13 meV per atom in nine of ten, but about one magnetic run in fifty ended in another state."}, "notes": ["The moments are spins alone, and a site's is that within a sphere whose radius is about 0.4 of its atom's shortest bond.", "A label such as Cr1 counts that element's sites, in the structure's order.", "The values with spin–orbit coupling rest on a further run, with no atom moved and the spins started along c. All the others leave it out.", "r²SCAN puts the magnetic metals Cr, Fe and Co too low in energy beside many of their compounds, so one that has been made can seem unstable, most of all where that element is among its competing phases.", "Plain r²SCAN's moments in the antiferromagnetic metals that we tested were about right where the measured ones are large, but 1 to 2 μB too high where those are about 2 μB or less. Plain r²SCAN also gives moments, small or large, to many metals that have no magnetic order."], "caution": "Some of these results are doubtful; see the notes after them.", "structure": {"cell": {"a": 4.809, "c": 26.631}, "sites": [["Ta", "6c", 0, 0, 0.1673], ["Ta", "6c", 0, 0, 0.3524], ["Cr", "3a", 0, 0, 0], ["Cr", "6c", 0, 0, 0.4565], ["Cr", "18h", 0.1654, 0.8346, 0.7424]], "relaxed_in": "r²SCAN", "starting_structure": "a calculated one from the Open Quantum Materials Database"}, "values": {"magnetic_order": "antiferromagnetic", "kind_of_order_is_decided_in_this_method": true, "net_moment_μB_per_formula_unit": 0.0, "site_moments_μB": {"Cr1": [0.59, -0.59], "Cr2": [1.75, -1.75], "Cr3": [0.08, -0.08]}, "with_spin_orbit": {"sizes_of_spin_moments_μB": {"Cr": {"from": 0.08, "to": 1.75}}}, "without_it_on_the_same_k_points": {"sizes_of_spin_moments_μB": {"Cr": {"from": 0.07, "to": 1.75}}}, "list_of_orders": [{"order": "the ground state's order (spins opposed in all of the Cr2–Cr2 pairs at 2.24 Å, all of the Cr1–Cr2 pairs at 4.31 Å and none of the Cr2–Cr2 pairs at 4.79 Å)", "energy_meV_per_magnetic_atom": -46}, {"order": "spins opposed in all of the Cr2–Cr2 pairs at 2.24 Å and none at 4.79 Å (1.5 μB on only 2/3 of the Cr)", "energy_meV_per_magnetic_atom": -37}, {"order": "spins opposed in all of the Cr2–Cr2 pairs at 2.24 Å and 2/3 at 4.79 Å (1.5 μB on only 2/3 of the Cr)", "energy_meV_per_magnetic_atom": -34}, {"order": "no moments", "energy_meV_per_magnetic_atom": 0}]}, "ground_state": {"method": "r²SCAN", "program": "dft", "energy_above_hull_meV_per_atom": 152}, "notes_on_the_results": {"notes": ["By their coarse meshes of k-points, the list's energies can be several meV off.", "Spins are opposed in all of the Cr2–Cr2 pairs at 2.32 Å. The spins form alternating (001) layers, 2.3 to 3.3 Å apart.", "This is the lowest state found from 20 collinear starts. The list's distances and energies, per magnetic atom, are from rougher runs with fewer k-points, on the structure relaxed from parallel spins. With the two compared states relaxed and with the full k-points, this state lies 56 meV per magnetic atom below the state without moments. The atoms that count as magnetic here are 1/3 of the Cr."]}}